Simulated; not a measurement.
{"formula": "InSe", "space_group": "P6_3/mmc", "property": "phonon-limited carrier mobility", "of": {"carriers": "holes"}, "method": {"name": "Iterated Boltzmann equation with all phonons and electron–phonon matrix elements in PBEsol at the structure given, dipoles and quadrupoles included, on bands that our own script fitted to HSE06's, with spin–orbit coupling in the bands but not in the permittivities", "program": "ABINIT 10.8.3, and our DFT code for HSE06's bands", "known_error": "It leaves out defects, dopants and two-phonon scattering, and in our tests on ten mobilities it gave 0.7 to 3.2 times the measured value, and typically 1.7 times. None of those ten was across layers, where GaSe's electrons got 5 to 6.5 times their measured mobility."}, "notes": ["The conductivity mass is the harmonic mean over three axes.", "Values without an axis are means over directions.", "The phonon that bends the layers is hard to interpolate, and our own script may have corrected it, which moved that phonon by 15 to 27% in two tests.", "The acoustic phonons' share is that of the resistivity's mean over directions, on the coarser mesh of wavevectors."], "caution": "Some of these results are doubtful; see the notes after them.", "structure": {"cell": {"a": 4.017, "c": 16.929}, "sites": [["In", "4f", "1/3", "2/3", 0.1677], ["Se", "4f", "1/3", "2/3", 0.5928]], "relaxed_in": "r²SCAN+rVV10", "starting_structure": "a calculated one from the Materials Project"}, "values": {"drift_mobility_300K_cm2_per_V_s": 120, "drift_mobility_by_axis_300K_cm2_per_V_s": {"a": 37, "c": 280}, "weighted_mobility_300K_cm2_per_V_s": 62, "diffusion_coefficient_300K_cm2_per_s": 3.1, "momentum_relaxation_time_300K_fs": 26, "acoustic_branches_share_of_resistance_to_nearest_5_percent": 5, "conductivity_mass_300K_in_electron_masses": 0.38, "conductivity_mass_by_axis_300K_in_electron_masses": {"a": 1.5, "c": 0.15}, "density_of_states_mass_of_all_valleys_300K_in_electron_masses": 0.65, "effective_density_of_states_300K_1e19_per_cm3": 1.3, "modelled_seebeck_coefficient_at_1e18_per_cm3_300K_microvolt_per_K": 400, "modelled_highest_power_factor_300K_microwatt_per_cm_K2": 8.3, "electronic_permittivity": 6.8, "static_permittivity": 9.3, "highest_phonon_energy_meV": 28}, "ground_state": {"method": "r²SCAN+rVV10", "program": "our DFT code", "energy_above_hull_meV_per_atom": 0, "magnetic_order": "none"}, "notes_on_the_results": {"notes": ["The holes lie in one valley at Γ.", "The permittivities are PBEsol's, with its gap widened by 0.84 eV, as much as HSE06 widens it between PBEsol's edges. 1/ε∞ − 1/ε₀, together with the polar phonons' energy, sets how strongly those of long wavelength scatter. At shorter wavelengths the scattering keeps more of PBEsol's own screening.", "The Seebeck coefficient and the power factor are from a model with these carriers alone, in which the conductivity is a power of the energy, fitted to the Boltzmann equation's solution. The power factor is the highest within the doping that the model covers, at about 2 × 10¹⁹ per cm³. The model leaves out scattering by dopants, screening by their carriers, and phonon drag. In our tests on 19 samples of seven crystals, within the doping that it covers, it gave 0.3 to 1.4 times the measured Seebeck coefficients, and typically 0.8 times. It gave 1.2 to 6 times four measured power factors. With a third as many wavevectors the power factor is 8% higher.", "With PBEsol's own bands (conductivity mass 0.26 mₑ) and electronic permittivity (8.0), the mobility would be about 1.4 times as high. With a third as many wavevectors for the carriers, the mobility changes by under 2%. That is for the mean. The coarser mesh gives 38 in the basal plane and 280 along c.", "PBEsol's direct gap at the edge is only 0.33 eV, so it mixes the valence and conduction states too much, which tends to make the mobility too high.", "The remaining notes are on the crystal's structure and ground state.", "At its size, the gap in r²SCAN+rVV10 is typically 20 to 40% too narrow, by our tests, and can be under half the real one."]}, "run_times": {"this_property": ["ABINIT, PBEsol search for band valleys with its ground state (8 atoms, bands with spin–orbit coupling): 20 min on 32 vCPUs (AMD EPYC).", "ABINIT, PBEsol DFPT electron–phonon coupling with its ground state and iterative Boltzmann mobilities (8 atoms, 32-point q-mesh, k-meshes up to 42×42×20 near the band edge, bands with spin–orbit coupling): 93 min on 60 vCPUs (Intel Xeon)."]}}